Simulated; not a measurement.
{"formula": "C24H20BNa", "space_group": "I-42m", "property": "effective masses", "method": {"name": "r²SCAN+rVV10 without spin–orbit coupling or phonons, as the bare bands' conductivity masses, averaged over each edge's carriers at 300 K", "program": "The DFT code and BoltzTraP2 26.3.1"}, "notes": ["A carrier's mass is the harmonic mean over directions.", "The distance to the next band is the least at one k-point, among the states within 0.1 eV of the edge.", "Coordinates of k are in the reciprocal axes of the conventional cell.", "The remaining notes are on the crystal's structure and ground state.", "The gap in r²SCAN+rVV10 is typically 20 to 30% too narrow, by our tests."], "caution": "Some of these results are doubtful; see the notes after them.", "values": {"electron_mass_mₑ": 3.1, "electron_masses_by_direction_mₑ": {"in the ab plane": 2.7, "along c": 4.7}, "electron_density_of_states_mass_mₑ": 3.9, "effective_density_of_conduction_states_at_300_K_per_cm3": 1.9e+20, "conduction_bottom_at": "near k = (0, 0, 0.32)", "distance_to_the_next_conduction_band_eV": 0.05, "hole_mass_mₑ": 4.3, "hole_masses_by_direction_mₑ": {"in the ab plane": 3.5, "along c": 7.8}, "hole_density_of_states_mass_mₑ": 10, "effective_density_of_valence_states_at_300_K_per_cm3": 8.5e+20, "valence_top_at": "zone-boundary point k = (0.5, 0.5, 0)", "distance_to_the_next_valence_band_eV": 0.0}, "structure": {"cell": {"a": 11.332, "c": 7.126}, "sites": [["Na", "2a", 0, 0, 0], ["B", "2b", 0, 0, 0.5], ["C", "8i", 0.0804, 0.0804, 0.3584], ["C", "8i", 0.2149, 0.2149, 0.0976], ["C", "16j", 0.0402, 0.1891, 0.2876], ["C", "16j", 0.1063, 0.2557, 0.1613], ["H", "8i", 0.2337, 0.2337, 0.499], ["H", "16j", 0.0445, 0.2231, 0.6661], ["H", "16j", 0.0732, 0.3401, 0.1123]], "relaxed_in": "r²SCAN+rVV10", "starting_structure": "a measured one from the Crystallography Open Database"}, "ground_state": {"method": "r²SCAN+rVV10", "program": "dft", "energy_above_hull_meV_per_atom": 142, "magnetic_order": "none"}, "notes_on_the_results": {"notes": ["The remaining notes are on the crystal's structure and ground state.", "Its volume ends 7% smaller than in the measured structure from which it began. The calculation leaves out thermal and zero-point expansion."], "on_the_method": {"known_error": "We have no test on bands as narrow as its electrons' and holes', whose masses depend strongly on the functional, and whose real carriers often hop as small polarons."}}, "run_times": {"this_property": ["r²SCAN+rVV10 single point with band energies, 5 runs (46 atoms, 24 k-points): from 14 s (bands at 19 k-points) to 52 s (bands at 320 k-points) on 16 vCPUs (AMD EPYC), summing to 3.3 min.", "r²SCAN+rVV10 single point with band energies (46 atoms, 24 k-points, bands at 1 k-point): 15 s on 4 vCPUs (AMD EPYC).", "BoltzTraP2, band interpolation and Boltzmann transport (46 atoms, 9 bands, 344 irreducible k-points): 4 s on 4 vCPUs (Intel Xeon).", "Together these used 54 vCPU-minutes."]}}